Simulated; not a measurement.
{"formula": "Ba2VN3", "space_group": "Cmce", "property": "point defect", "of": {"defect": "W on V's site"}, "method": {"name": "r²SCAN supercell at one k-point, searched from several starting structures in PBEsol, relaxed in VASP, given its energies by single points in our DFT code, corrected for its size, and set against HSE06's band edges", "program": "VASP 6.6.1 for the supercells' structures, with our DFT code for their energies, our DFT code for the band edges and the permittivity, and pydefect 0.10.1 for the correction", "known_error": "Twenty donors' levels were 0.15 eV from measured ones on average, but the seven deeper than 0.1 eV were 0.4 off and the worst 1.4; formation energies were 0.5 eV off for Schottky and Frenkel pairs, nearly all in halides, and a like calculation of neutral oxygen vacancies was 0.8 eV off. All those tests but the oxygen vacancies' had VASP's energies for the supercells, and not our DFT code's. The cells weren't relaxed again in our DFT code, which would usually change the energies only slightly."}, "notes": ["Charges from +1 to −1 were calculated, in a supercell of 72 atoms whose images lie 10.6 Å apart. There, at one mean-value k-point, away from Γ, VASP relaxed ten defect structures with PBEsol, and then, with r²SCAN, the best at each charge that the defect held. A relaxation stops, often at its first step in the second functional, once it is predicted to gain under 4 meV more in the first or 8 meV in the second, and that gain is counted. One that runs out of steps may have up to 50 meV left. The size correction (after Kumagai and Oba) uses a static permittivity of 18 to 26 by axis.", "Spin–orbit coupling is left out, though it is strong in the 5d shell of W, so any level or spin that involves that shell is less sure.", "The remaining notes are on the crystal's structure and ground state.", "The gap in r²SCAN is typically 20 to 30% too narrow, by our tests."], "caution": "Some of these results are doubtful; see the notes after them.", "structure": {"cell": {"a": 5.885, "b": 11.576, "c": 12.998}, "sites": [["Ba", "8f", 0, 0.0558, 0.1456], ["Ba", "8f", 0, 0.1411, 0.5775], ["V", "8f", 0, 0.245, 0.3321], ["N", "8e", 0.25, 0.277, 0.25], ["N", "8f", 0, 0.0961, 0.3658], ["N", "8f", 0, 0.1665, 0.9426]], "relaxed_in": "r²SCAN", "starting_structure": "a calculated one from the Materials Project"}, "values": {"host_band_gap_eV": 2.4, "stable_charges": [1, 0], "further_charges_may_be_stable": true, "transition_levels": [{"charges": "+1/0", "above_valence_band_eV": 2.35, "below_conduction_band_eV": 0.06, "kind": "probably a shallow donor"}], "formation_energy_with_fermi_level_at_valence_band_top_eV": {"+1": -1.91, "0": 0.44}, "formation_energy_with_fermi_level_in_mid_gap_eV": -0.7, "growth_for_these_energies": {"favours_the_defect": "most", "chemical_potentials_from_elements_at_0_K_eV": {"W": -0.46, "V": -1.68}, "in_equilibrium_with": ["solid VN from the Materials Project", "solid Ba₃WN₄ from the Materials Project"]}, "unpaired_electrons": {"+1": 0, "0": 1}}, "ground_state": {"method": "r²SCAN", "program": "our DFT code", "energy_above_hull_meV_per_atom": 0, "magnetic_order": "none"}, "notes_on_the_results": {"notes": ["Aligned by the mean electrostatic potential, HSE06's valence-band top lies 0.40 eV below r²SCAN's, and its conduction-band bottom 0.26 eV above r²SCAN's, whose gap is 1.75 eV with the supercell's settings. Unless it is said below, a deep level stays put while those edges move, so its depth changes by that edge's shift.", "The formation energies and levels are from single points in our DFT code with r²SCAN, at the same k-point, on the structures that VASP relaxed: the perfect cell's and the defect's at charges of +1 and 0. The elements' energies are our DFT code's too, as the chemical potentials are. The structures, the spins and the orbitals that decide which states count are VASP's. So are r²SCAN's own gap and band edges above.", "At a charge of 0 the electron has a wide orbital made of the band's own states, so that electron's energy is counted from the conduction-band bottom, and moves with it from r²SCAN to HSE06.", "At a charge of +1, it has 4 N at 1.84 to 1.89 Å, where V had 4 N at 1.76 to 1.86 Å. At a charge of 0, with one unpaired electron and 71% of the atoms' spin on five V and one W, it has 4 N at 1.85 to 1.89 Å, where V had 4 N at 1.76 to 1.86 Å.", "Where W has a partly filled d or f shell, its levels are less sure, since r²SCAN misplaces such a shell. At a charge of −1 the extra electrons spread widely from each of the search's usual starting structures that settled in PBEsol, whose conduction band lies too low. So four distorted starting structures were relaxed again at a k-point where that band lies 0.25 eV higher. None gave a settled structure with those electrons localised in the gap. A DX centre isn't ruled out.", "N₂ is taken as no richer than at 1000 K and 1 bar, and all else is at 0 K. With the Fermi level less than 1.91 eV above the valence-band top its energy is below zero, so it would form until it had pushed the Fermi level back.", "The level (+1/0) is probably shallow, since nearly all of its depth is the correction for the cell's size. Only the nearest neighbours are listed, so longer bonds may be left out. HSE06 often makes so wide a gap too narrow, by a few tenths of an eV or, in the widest, by over 2 eV, so levels may lie further from one edge or both than is given, and one just inside the true gap may be missed. The edges' error also passes into the formation energies of charged states, and of those with a shallow or localised carrier.", "The remaining notes are on the crystal's structure and ground state.", "Learned potentials relaxed some other structures of this formula and put them higher, and DFT didn't calculate them, so one may still be lower."]}, "run_times": {"this_property": ["Our DFT code, r²SCAN single point (24 atoms, 24 k-points): 13 s on 4 vCPUs (AMD EPYC).", "Our DFT code, HSE06 single point with band energies (24 atoms, 24 k-points, bands at 1 k-point): 3.1 min on 16 vCPUs (AMD EPYC).", "Our DFT code, r²SCAN single point with band energies (24 atoms, 75 k-points, bands at 4 k-points): 8 s on 16 vCPUs (AMD EPYC).", "Our DFT code, r²SCAN DFPT Γ-point phonons, permittivity and Born charges with their ground state (24 atoms, 48 k-points, further k-points of its own for the field's response): 1.9 min on 16 vCPUs (AMD EPYC).", "pydefect, finite-size charge corrections, 10 runs: 2 s each on 4 vCPUs, summing to 20 s.", "Our DFT code, r²SCAN single point, 3 runs (72 atoms, 1 k-point): from 27 s to 2.1 min (spin-polarised) on 4 vCPUs (Intel Xeon), summing to 3.5 min.", "Its runs, timed or not, include those on the perfect crystal, and any on an element, but not those behind its hull of competing phases."]}}